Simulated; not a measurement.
{"formula": "CePuPBr2", "space_group": "P3m1", "property": "optical response and colour of a metal", "method": {"name": "r²SCAN+rVV10", "program": "dft", "known_error": "In our tests on 21 metals, its reflectance near 633 nm missed the measured one by 4 percentage points in the median, but by 19 to 28 in copper, TiN and AuAl₂, and in an earlier test by 38 in VN."}, "notes": ["The spectrum is that of independent particles, without local fields or spin–orbit coupling. The free electrons' damping isn't calculated, but taken as 0.1 eV. The transitions between bands are smeared by 0.1 eV, and their lifetimes, which would smooth peaks and dips, are left out.", "A reflectance is a flat surface's at normal incidence, and the colour is that of its mirror reflection in daylight. They and ε are means over polarisations. The film is free-standing and has that mean ε, and the sunlight is AM1.5G. The sphere is far smaller than the wavelength, and a value for a range is a mean over photon energy. The dip is the lowest clear local minimum from 390 to 750 nm, and its place is only rough.", "The lowest plasmon is taken as the first energy at which ε₁ rises through zero with an ε₂ under 2, or under 5 if that zero is sharp. The strongest peak of energy loss can lie far higher. Over 8 eV ε₁ often grazes zero, so the plasmon can be many eV wide, and another zero could have counted. Its energy hasn't been tested against measurement.", "The remaining notes are on the crystal's structure and ground state.", "r²SCAN leaves the 4f electron of trivalent Ce at the Fermi level, which can make an insulator a metal. A partly filled 4f shell has several states in r²SCAN, and a calculation can end in one that is up to 0.1 eV per atom above the lowest.", "A partly filled 5f shell has several states in r²SCAN, and a calculation can end in one that is up to 0.1 eV per atom above the lowest, with another gap and another ranking of the magnetic orders. In our tests, r²SCAN's volumes for metals with moments on plutonium ran from 6% too small to 10% too large.", "The ground state's moments on plutonium are the spins alone, without the orbital moments that spin–orbit coupling brings. The real moments on plutonium, and their order, may be quite different, and in many such metals they vanish.", "DFT can miss strong correlation in the 5f bands of plutonium, so the real states at the Fermi level may be quite different.", "Without a U, r²SCAN+rVV10 can turn an insulating oxide or halide with moments into a metal.", "r²SCAN+rVV10 can give a metal moments that are too large, or that the real one lacks, and can choose the wrong order."], "caution": "The crystal's structure or ground state is in some doubt; see the notes after the results.", "structure": {"cell": {"a": 4.104, "c": 10.025}, "sites": [["Ce", "1a", 0, 0, 0], ["Pu", "1b", "1/3", "2/3", 0.3222], ["P", "1c", "2/3", "1/3", 0.1643], ["Br", "1a", 0, 0, 0.505], ["Br", "1b", "1/3", "2/3", 0.8127]], "relaxed_in": "r²SCAN+rVV10", "starting_structure": "a calculated one from the Open Quantum Materials Database"}, "values": {"unscreened_plasma_energy_of_free_electrons_eV": 1.46, "least_unscreened_plasma_energy_over_polarisations_eV": 0.3, "polarisation_of_plasmon_and_onset": "across c", "lowest_plasmon_eV": 11.72, "interband_onset_eV": null, "reflectance_percent": {"450 nm": 22, "550 nm": 18, "633 nm": 16, "650 nm": 15}, "permittivity_at_633_nm": {"ε1": 3.8, "ε2": 2.3}, "dip_in_reflectance": {"wavelength_nm": 650, "reflectance_percent": 15}, "interband_ε2": {"0.5 eV": 13, "0.75 eV": 19, "1 eV": 11, "1.25 eV": 4.5, "1.5 eV": 4.0, "2 eV": 2.3, "3 eV": 4.6, "5 eV": 4.1}, "colour_CIELAB": {"L*": 50, "a*": 1, "b*": -7, "C*": 7}, "sunlight_absorbed_by_an_opaque_piece_percent": 71, "daylight_through_a_10_nm_film_percent": 74, "width_of_hyperbolic_range_eV": 0.0, "absorption_of_a_small_sphere_in_water_um2_per_um3": {"400 to 700 nm": 11, "700 to 1350 nm": 13}, "mean_interband_ε2_from_800_to_2500_nm": 11}, "ground_state": {"method": "r²SCAN+rVV10", "program": "dft", "energy_above_hull_meV_per_atom": 0, "magnetic_order": "ferrimagnetic", "kind_of_order_is_decided_in_this_method": false}, "notes_on_the_results": {"notes": ["The DFT code chose how many empty bands to sum for the spectrum, and its ε₁ includes the higher ones' part at each photon energy. The spectrum's run starts from the saved density of an earlier SCF, which was checked to have the ground state's energy and moments. That SCF may have taken several tries, with other starts or solvers. Those count in the run's time, but not in its input, iterations or warnings.", "The free electrons' plasma energy is 1.46 eV (1.8 across c and 0.3 along c). The plasmon is given for light polarised across c, where the crystal conducts best. That polarisation's ε₁ first rises through zero at 0.32 eV, but with an ε₂ of 16 that is too damped to count as a plasmon. The lowest zero that is sharp, or has little loss, is the plasmon at 11.72 eV.", "Up to 8 eV, the mean ε₂ of the transitions between bands has local peaks of 22 at 0.8 eV and 5.4 at 3.2 eV. For light polarised across c, the ε₂ of the transitions between bands is already over 1 at 0.3 eV, the lowest energy that is looked at, so no onset is given. A clear window, in which it stays under 1 just above the plasmon, is looked for only where the plasmon lies under 5 eV.", "At 633 nm, depending on the polarisation, it reflects 15% across c and 18% along c, a contrast of 3 points.", "Between 0.5 and 5 eV, a small sphere of it in water absorbs with its most prominent peak at 1.48 eV, where its cross-section for each volume is 19 μm² per μm³ and ε is −0.61 + 4.1i for the polarisation that absorbs most. The sphere's plasmon needs ε₁ near −3.5 and a small ε₂.", "From 0.85 eV to 1.53 eV, ε₁ is negative for one polarisation and positive for another. But to count as hyperbolic it has to be larger in size than ε₂ in both, and no such range is 0.05 eV wide. Within that stretch it comes nearest at 1.08 eV, where ε is −8.8 + 9.3i across c and 7.9 + 1.8i along c.", "These are the figures of the magnetic order that is given, and can change much with that order. The plasma energy and colour can be far off if the moments are false. Correlation, which makes the electrons of a narrow f band heavier, is left out, so the real plasma energies are probably lower. Local fields would change ε most for light polarised perpendicular to its layers. r²SCAN+rVV10 misplaces the f levels of Ce and Pu, so the transitions from or to them are unreliable.", "ε₁ only grazes zero at the plasmon of 11.72 eV, so a small change in ε₁ would remove that crossing. From 11.63 eV, where it turns negative, up to the plasmon, it stays within 0.02 of zero.", "The remaining notes are on the crystal's structure and ground state.", "The magnetic order is undecided, since the states that were compared may fill their orbitals differently.", "Two rougher runs on one structure, from the same starting spins, ended 31 meV per atom apart, probably in different states of the electrons, so the differences between the crystal's magnetic orders are in doubt."]}, "run_times": {"this_property": ["r²SCAN+rVV10 single point with independent-particle optics (5 atoms, 576 k-points, k·p interpolation between the k-points, spin-polarised): 15 min on 16 vCPUs (Intel Xeon)."]}}